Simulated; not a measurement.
{"formula": "YNiF6", "space_group": "P-1", "property": "a calculation that gave no result", "of": {"calculation": "magnetocrystalline anisotropy", "settings": {"functional": "r2SCAN", "self-consistent": false}}, "method": {"name": "magnetocrystalline anisotropy, for the crystal as relaxed in r²SCAN+U (U = 2.4 eV on Ni)", "program": "dft"}, "notes": ["The remaining notes are on the crystal's structure and ground state.", "In our tests on five chlorides and bromides, the gap in r²SCAN with a U was up to 1.5 eV too narrow. We have tested no fluoride, whose gap may be several eV too narrow.", "r²SCAN+U can choose the wrong magnetic order, or give one to a crystal that really has none.", "With a U, an order of the d orbitals can distort a crystal far more than it really does."], "caution": "The crystal's structure or ground state is in some doubt; see the notes after the results.", "structure": {"cell": {"a": 5.025, "b": 5.156, "c": 5.437, "alpha": 64.11, "beta": 65.35, "gamma": 62.34}, "sites": [["Y", "1a", 0, 0, 0], ["Ni", "1h", 0.5, 0.5, 0.5], ["F", "2i", 0.1335, 0.7272, 0.7323], ["F", "2i", 0.2779, 0.58, 0.2751], ["F", "2i", 0.4046, 0.1395, 0.7367]], "relaxed_in": "r²SCAN+U (U = 2.4 eV on Ni)", "starting_structure": "a calculated one from the Alexandria database"}, "ground_state": {"method": "r²SCAN+U", "program": "dft", "energy_above_hull_meV_per_atom": 74, "magnetic_order": "ferromagnetic", "kind_of_order_is_decided_in_this_method": false}, "notes_on_the_results": {"notes": ["The anisotropy is not settled, since second variation couldn't be solved, and self-consistent runs alone aren't made for an order of so low a symmetry. The finest k-mesh has 75 points, with a smearing of 0.05 eV.", "The remaining notes are on the crystal's structure and ground state.", "The crystal's relaxation began in space group Fm-3m with 8 atoms in the primitive cell, and didn't keep that symmetry.", "The magnetic order is undecided, since the lowest states are too close to rank with confidence.", "The gap depends on the order: in r²SCAN+U and on the same k-points, another state, with opposed spins and no net moment, has a gap that is 0.24 eV wider."]}, "run_times": {"this_calculation": ["r²SCAN single point with force-theorem magnetic anisotropy, stopped by an error (16 atoms, 60 k-points, spin-polarised): 39 s on 16 vCPUs (AMD EPYC).", "r²SCAN single point, 2 runs (16 atoms, spin-polarised): 25 s (60 k-points) and 31 s (75 k-points) on 16 vCPUs (AMD EPYC).", "pymatgen, Ewald sums of magnetic dipoles: 1 s on 4 vCPUs (AMD EPYC).", "Together these used 25 vCPU-minutes."]}}